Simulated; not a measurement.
{"material": "amorphous B₂O₃", "nominal_atomic_percent": {"B": 40.0, "O": 60.0}, "how_its_cells_were_made": "The learned potential PET-MAD-S 1.6 cooled 6 melts of about 100 atoms (starting temperature 2800 to 3700 K) at 76 to 100 K/ps, with its pressure corrected to DFT's, to 45% of their starting temperature, and then to 300 K in a few ps. VASP, in r²SCAN+rVV10 without spin, then relaxed each glass's atoms and volume at 0 K. Springs kept the hot anions from pairing. So fast a quench leaves more disorder than a real glass has, and the composition may really crystallise or unmix.", "cell": "Number 3 of 6. One cell's values scatter about the glass's.", "atoms_in_the_cell": {"B": 40, "O": 60}, "structure": {"method": "A learned potential's quench, last relaxed in r²SCAN+rVV10 by our DFT code.", "cubic_cell_side_angstrom": 10.732, "positions_angstrom": {"B": [[9.3, 6.14, 3.38], [4.82, 2.85, 1.4], [4.22, 9.16, 10.49], [4.59, 9.8, 5.75], [3.53, 6.24, 7.09], [6.92, 3.07, 2.65], [2.05, 3.4, 3.58], [3.6, 7.03, 2.91], [1.82, 3.61, 9.7], [8.39, 0.44, 6.4], [0.15, 4.75, 0.55], [0.14, 7.23, 0.16], [1.39, 7.69, 7.2], [2.47, 7.67, 0.94], [5.77, 5.43, 6.81], [9.89, 6.98, 6.41], [7.27, 9.1, 1.42], [2.83, 8.92, 4.34], [0.72, 10.0, 3.52], [3.79, 0.64, 0.91], [2.16, 1.07, 2.69], [8.52, 9.7, 8.48], [9.08, 3.96, 1.97], [3.77, 2.91, 8.56], [5.04, 5.35, 1.71], [1.75, 10.07, 7.81], [1.76, 1.67, 8.33], [9.24, 10.01, 2.29], [6.86, 4.45, 4.83], [8.59, 2.6, 7.42], [8.74, 4.67, 6.48], [6.32, 3.34, 8.07], [8.73, 10.35, 0.01], [8.43, 7.97, 4.84], [0.96, 5.49, 3.84], [6.77, 6.86, 0.69], [6.9, 9.99, 5.05], [2.56, 4.79, 5.41], [4.21, 9.32, 8.16], [8.6, 7.69, 9.83]], "O": [[7.97, 9.53, 2.51], [0.39, 6.79, 6.98], [7.31, 8.71, 5.0], [1.04, 9.0, 7.32], [9.23, 3.82, 7.41], [5.56, 10.26, 4.92], [1.13, 2.53, 9.2], [10.56, 6.06, 0.77], [1.54, 8.98, 3.88], [3.04, 1.93, 7.92], [4.39, 10.48, 0.09], [1.12, 0.54, 7.91], [3.7, 7.95, 3.91], [7.76, 0.34, 5.19], [1.11, 4.31, 3.14], [7.77, 6.83, 10.5], [6.07, 5.69, 0.87], [2.63, 3.56, 4.81], [8.2, 8.39, 8.73], [5.12, 2.86, 8.43], [9.11, 1.57, 6.72], [5.98, 2.37, 1.94], [6.5, 7.98, 1.45], [9.9, 7.9, 10.2], [4.04, 1.97, 0.7], [2.47, 6.95, 2.1], [3.12, 5.0, 6.62], [9.52, 8.08, 5.69], [4.74, 8.75, 9.29], [3.27, 9.77, 5.31], [8.82, 5.14, 2.61], [2.88, 0.24, 1.86], [7.49, 9.75, 0.23], [10.07, 3.77, 1.05], [8.24, 10.13, 7.24], [1.25, 4.52, 10.52], [9.58, 10.55, 1.07], [2.43, 2.39, 2.78], [8.21, 2.93, 2.22], [4.63, 6.18, 2.72], [6.47, 3.87, 3.66], [10.6, 6.27, 3.78], [1.13, 0.56, 3.41], [9.05, 10.55, 9.44], [6.49, 4.65, 7.67], [4.87, 6.36, 7.28], [7.37, 2.46, 8.05], [1.37, 7.83, 0.17], [10.14, 9.71, 3.26], [2.71, 7.29, 7.35], [8.07, 4.14, 5.38], [5.95, 5.27, 5.46], [8.94, 6.01, 6.53], [8.38, 7.04, 3.82], [3.64, 8.28, 0.61], [3.14, 3.82, 9.36], [1.91, 5.83, 4.78], [4.93, 9.4, 7.01], [3.0, 9.93, 8.32], [4.43, 4.15, 1.53]]}}, "density": {"method": "The volume that VASP's r²SCAN+rVV10 gave after the learned potential's quench.", "known_error": "It was 4% from the measured density (root mean square) in 45 oxide glasses and dense films.", "g_per_cm3": 1.87}, "thermal_conductivity": {"method": "Calculated by the harmonic theory of Allen and Feldman, in r²SCAN+rVV10 without spin, by our plane-wave PAW DFT code. That relaxed the cell's atoms again at its volume, to 0.003 eV/Å, and found its force constants by perturbation theory, at 500 eV and Γ. They were interpolated to 4×4×4 wavevectors, with the long-ranged forces of the Born charges. A mode's diffusivity sums its couplings to the others by the heat flux, and we gave that sum's delta function a Gaussian's standard deviation of 2.1 meV, which is four spacings of the lower half of the modes. The modes have Bose–Einstein statistics, and the structure is frozen at every temperature. Anharmonicity, the long free paths of sound waves, any electrons' heat and a film's interfaces are left out.", "known_error": "It usually reads low, and it failed its check on films. For about 55 bulk oxide glasses at room temperature, it gave a median 0.8 of the measured value, and 0.65 to 1.1 for eight in ten. About a quarter of those were measured as diffusivities, which we multiplied by our own heat capacities. For 19 oxide and nitride films the median was 0.8 too, but that range was 0.5 to 1.6, and it predicted the changes between one laboratory's films no better than assuming none. In–Zn and In–Ga–Zn oxides read 0.45 to 0.75, and no oxide of Hf or Zr could be checked. Other temperatures are nearly unchecked, and the cold values can be much lower still, as Si₃N₄'s was at 100 K.", "cautions": ["Some of these results are doubtful; see the notes after them."], "at_300_k_w_per_m_k": 0.59, "along_x_y_and_z_at_300_k_w_per_m_k": [0.683, 0.611, 0.477], "by_temperature_w_per_m_k": {"100 K": 0.255, "150 K": 0.344, "200 K": 0.431, "250 K": 0.514, "300 K": 0.59, "400 K": 0.725, "500 K": 0.832, "600 K": 0.914}, "notes_on_the_results": {"cautions": ["In this cell, some interpolated modes away from Γ are imaginary, and are left out."]}}, "dielectric_response": {"method": "Perturbation theory in r²SCAN+rVV10 by our DFT code, on a shifted 2×2×2 mesh, with the ions' part from the harmonic modes at Γ. One soft mode can dominate that part in a cell.", "known_error": "These weren't themselves checked against measurements. In 356 oxide cells both constants were a median 2% above those of a method in VASP, whose static constant erred by about 25% against measured oxides. That one was 1.6 to 1.8 times too high for five of nine films with much La or Zr, and only 0.4 to 0.6 of the four highest measured constants, those of Nb₂O₅, SrTa₂O₆, LaLuO₃ and a bismuth borate.", "electronic_dielectric_constant": 2.18, "static_dielectric_constant": 3.3, "mean_born_charges_e": {"B": 2.24, "O": -1.49}}, "run_times": ["r²SCAN+rVV10 relaxation, perturbation theory with a field and Allen–Feldman sums in our DFT code (100 atoms): 347 s on 16 vCPUs (AMD EPYC)."]}